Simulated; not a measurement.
{"formula": "Ta2NbAl", "space_group": "P4/mmm", "property": "electric field gradients and quadrupole couplings", "method": {"name": "r²SCAN", "program": "dft", "known_error": "In our tests on 74 crystals, 83 quadrupole couplings of various elements lay typically 10% from the measured ones, and within 25% four times in five, though small ones can be far off."}, "notes": ["The gradients are for atoms at rest. Vzz is the tensor's principal value of largest size. A coupling is the size of eQVzz/h, for the isotope's tabulated quadrupole moment Q (Stone, IAEA, INDC(NDS)-0833, 2021).", "Spin–orbit coupling is left out, which can move the gradients at and beside Ta. In our tests it moved some heavy elements' by next to nothing, and Bi's in Bi₂Se₃ by over half."], "caution": "Some of these results are doubtful; see the notes after them.", "values": {"sites": {"Ta": {"Vzz_1e21_V_per_m2": -20.6, "asymmetry": 0.09, "isotope": "181Ta", "quadrupole_coupling_size_MHz": 1576, "highest_NQR_line_MHz": 337}, "Nb": {"Vzz_1e21_V_per_m2": -2.2, "asymmetry": 0.0, "isotope": "93Nb", "quadrupole_coupling_size_MHz": 17.0, "highest_NQR_line_MHz": 2.83}, "Al": {"Vzz_1e21_V_per_m2": 0.9, "asymmetry": 0.0, "Vzz_axis": "along c", "isotope": "27Al", "quadrupole_coupling_size_MHz": 3.19, "highest_NQR_line_MHz": 0.956}}}, "structure": {"cell": {"a": 4.414, "c": 3.566}, "sites": [["Ta", "2e", 0, 0.5, 0.5], ["Nb", "1a", 0, 0, 0], ["Al", "1c", 0.5, 0.5, 0]], "relaxed_in": "r²SCAN", "starting_structure": "a calculated one from the Alexandria database"}, "ground_state": {"method": "r²SCAN", "program": "dft", "energy_above_hull_meV_per_atom": 63, "magnetic_order": "none"}, "notes_on_the_results": {"notes": ["By Löwdin's projections, Al's p orbital along the axis of Vzz holds 0.80 electrons, and the two across it 0.92 each on average. These counts move charge from anions to cations, so they compare only between sites with like neighbours, and to about 0.03 electron. In our tests an imbalance of under 0.2 electron followed the gradient poorly.", "At Ta and Nb, a coarser mesh of k-points may change the gradient by up to a quarter, or by 0.04 × 10²¹ V/m² where it is small.", "The remaining notes are on the crystal's structure and ground state.", "Spin–orbit coupling takes the ground state's density of states at the Fermi level from 0.48 to 0.58 per eV per atom."]}, "run_times": {"this_property": ["r²SCAN single point with electric field gradients (4 atoms, 14,196 k-points): 9 s on 16 vCPUs (AMD EPYC).", "r²SCAN single point with electric field gradients (4 atoms, 5,408 k-points): 22 s on 4 vCPUs (Intel Xeon).", "r²SCAN single point (4 atoms, 3,146 k-points): 23 s on 4 vCPUs (Intel Xeon).", "Together these used 5.4 vCPU-minutes."]}}